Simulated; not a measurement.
{"formula": "MnCuAuZn", "space_group": "F-43m", "property": "orbital make-up of the electronic states", "method": {"name": "r²SCAN, with Löwdin's projections of the states", "program": "our DFT code", "known_error": "In our tests on 61 crystals, our DFT code and VASP agreed within 0.05 eV on a centre and 1 point on a share nine times in ten, but another choice of orbitals often changes a share by 10 to 60% of itself, and typically moves a centre by 0.1 eV, or by 0.3 for an early metal's d and 0.7 for a metal's p."}, "notes": ["Our DFT code projects the states on free atoms' orbitals, made orthogonal by Löwdin's method, and our own script averages over energy, so counts and shares are approximate.", "A shell's centre is the mean energy of the middle 80% of its filled states, over all its element's atoms, and its marks are the means around their 10% and 90% points. Its count includes its share of the bonds, so a formally empty shell has one too.", "In our tests against measurement (in arXiv:1505.05245 and arXiv:2007.11150), r²SCAN put the d states of Zn and Cd 1.6 to 3.2 eV too high.", "Energies are from the Fermi level, and states are counted down to −12 eV, or −17 for Zn 3d. A shell may have gaps between its marks, so its centre is a mean and needn't be a level. Weight in a distant band can pull a mark far out, and the centre too.", "Densities of states are of both spins, and are converged to about 5%, except beside narrow peaks and in dips. Those at the Fermi level are averaged over about 0.1 eV, so beside a steep edge they take in its tail.", "These states are calculated without spin–orbit coupling, which would split Au 5d.", "The remaining notes are on the crystal's structure and ground state.", "r²SCAN can give a metal moments that are too large, or that the real one lacks, and can choose the wrong order."], "caution": "Some of these results are doubtful; see the notes after them.", "values": {"filled_shells": {"Mn 3d": {"electrons_per_atom": 5.6, "centre_eV": -3.31, "lower_mark_eV": -5.5, "upper_mark_eV": -1.6}, "Cu 3d": {"electrons_per_atom": 9.8, "centre_eV": -3.08, "lower_mark_eV": -4.2, "upper_mark_eV": -2.3}, "Au 5d": {"electrons_per_atom": 9.7, "centre_eV": -5.46, "lower_mark_eV": -7.0, "upper_mark_eV": -3.5}, "Zn 3d": {"electrons_per_atom": 10.0, "centre_eV": -7.67, "lower_mark_eV": -7.9, "upper_mark_eV": -6.6}}, "states_at_the_fermi_level_per_eV_per_atom": 0.37, "mean_states_per_eV_per_atom_in_ranges_from_the_fermi_level": {"−1.5 to 0 eV": 0.36, "−0.3 to 0 eV": 0.36, "0 to 0.3 eV": 0.38, "0 to 1.5 eV": 0.34}, "shares_at_the_fermi_level_percent": {"Mn 3d": 33, "Cu 3d": 6, "Au 5d": 5, "the rest": 56}, "states_at_the_fermi_level_per_eV_per_atom_of_its_element": {"Mn 3d": 0.48, "Cu 3d": 0.088, "Au 5d": 0.068, "Zn 3d": 0.007}}, "structure": {"cell": {"a": 6.148}, "sites": [["Mn", "4a", 0, 0, 0], ["Cu", "4c", 0.25, 0.25, 0.25], ["Au", "4d", 0.75, 0.75, 0.75], ["Zn", "4b", 0.5, 0.5, 0.5]], "relaxed_in": "r²SCAN", "starting_structure": "a calculated one from the Open Quantum Materials Database"}, "ground_state": {"method": "r²SCAN", "program": "our DFT code", "energy_above_hull_meV_per_atom": 59, "magnetic_order": "ferromagnetic"}, "notes_on_the_results": {"notes": ["Within 1.5 eV of the Fermi level the density of states, per eV and atom and averaged over about 0.1 eV, is highest (0.42) at the upper end of that range. Within 1.5 eV of the Fermi level it is lowest (0.24) at +0.90 eV.", "The rest of the states lies in shells that aren't named, such as most elements' outer s, or in no orbital, as between the atoms. At the Fermi level it is so large that the named shells are a poor description. Most metals' empty p shells aren't projected on, so their neighbours' counts and shares take in part of that weight."]}, "run_times": {"this_property": ["Our DFT code, r²SCAN single point with density of states, 2 runs (4 atoms, 19×19×19 k-mesh for the density of states, spin-polarised): 50 s (10×10×10 k-mesh) and 80 s (15×15×15 k-mesh) on 4 vCPUs (AMD EPYC)."]}}